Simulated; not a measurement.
{"formula": "Tb4GaSbS9", "space_group": "Aea2", "property": "relaxed structure and formation energy", "method": {"name": "r²SCAN", "program": "our DFT code", "known_error": "On compounds of trivalent lanthanides with 4f in the core in our tests, it missed measured volumes by 1.5% and five formation enthalpies by 0.1 eV per atom on average. Its competing phases and elements may have used any of our builds. Put on one zero, their energies agreed within 0.13 meV per atom in nine of ten, but about one magnetic run in fifty ended in another state."}, "notes": ["A learned potential took the relaxation's first steps, and DFT finished it. No distortion of lower symmetry was looked for, except any that an order of spins or orbitals brings, so the crystal may be unstable against one.", "The values with spin–orbit coupling rest on a further run, with no atom moved. All the others leave it out.", "The hull is built from a list of measured and predicted phases of these elements, in the same method. Most of those were relaxed by a learned potential and then loosely by DFT, which in a few left the potential's cell as it was.", "A label such as Tb1 counts that element's sites, in the structure's order.", "Our list of phases has no other structure of this formula, so none was compared.", "Tb is calculated as trivalent, with its 4f electrons held in the core, so their moment and levels are left out. Its PAW file is pslibrary's, regenerated with an added f projector that was set by agreement with VASP.", "Holding 4f in the core leaves false steps in formation energy from one lanthanide to the next. The energy above the hull mostly cancels these steps. A frozen 4f shell overstates the lanthanides' contraction. In our r²SCAN tests against measured cells, insulators' volumes were typically 2% too large with Pr or Nd and 1 to 2% too small with Dy to Tm, against 0.5% too large with Y, La or Lu.", "The gap in r²SCAN is usually too narrow, but the 4f levels that are left out, above all Pr's and Tb's, can really lie inside a wide gap, and make the real one narrower still.", "Its values with spin–orbit coupling are our DFT code's without it, plus the changes that VASP finds in r²SCAN, since our DFT code can't add it with our PAW files that hold 4f electrons in the core."], "values": {"formation_energy_eV_per_atom": -1.812, "energy_above_hull_meV_per_atom": 0, "band_gap_eV": 2.6, "gap_is_direct": false, "least_direct_gap_eV": 2.65, "density_g_per_cm3": 5.57, "volume_Å3_per_atom": 22.18, "magnetic_order_without_4f_moments": "none", "formation_energy_with_spin_orbit_eV_per_atom": -1.806, "band_gap_with_spin_orbit_eV": 2.54, "least_direct_gap_with_spin_orbit_eV": 2.58, "dimensions_of_bonding": 3, "is_polar": true, "nearest_neighbours_Å": {"Ga–S": 2.27, "Sb–S": 2.45, "Tb–S": 2.69}, "neighbours": {"Tb1": "7 S (6 at 2.73 to 2.86 and 1 at 3.42 Å) [2 more S at 3.79 to 3.90 Å]", "Tb2": "7 S (6 at 2.69 to 2.81 and 1 at 3.31 Å) [2 more S at 3.68 to 3.73 Å]", "Tb3": "8 S (6 at 2.72 to 2.85 and 2 at 3.35 to 3.61 Å)", "Tb4": "7 S at 2.70 to 2.99 Å [1 more S at 3.82 Å]", "Ga": "4 S (1 at 2.27, 2 at 2.29 and 1 at 2.31 Å) [GaS₄ tetrahedron, angles 106 to 113°]", "Sb": "4 S at 2.45 to 2.81 Å [SbS₄, all to one side, with angles of 80 to 160°]", "S1": "4 Tb (2 at 2.75 and 2 at 2.97 Å)", "S2": "2 Ga at 2.31 Å (111° apart) and 4 Tb (2 at 3.31 and 2 at 3.61 Å)", "S3": "1 Ga at 2.27 Å and 2 Tb at 2.77 and 2.82 Å", "S4 and S9": "4 Tb at 2.69 to 2.85 Å", "S5": "2 Sb at 2.45 and 2.66 Å and 2 Tb at 2.81 and 3.35 Å", "S6": "1 Sb at 2.46 Å and 4 Tb (3 at 2.78 to 2.99 and 1 at 3.42 Å)", "S7": "1 Ga at 2.29 Å and 3 Tb (1 at 2.81, 1 at 2.86 and 1 at 2.88 Å)", "S8": "1 Ga at 2.29 Å, 1 Sb at 2.81 Å and 2 Tb at 2.83 and 2.85 Å", "S10": "4 Tb (1 at 2.70, 1 at 2.72 and 2 at 2.73 Å)"}, "shortest_distances_of_other_pairs_Å": {"Tb–Sb": 3.72, "Sb–Sb": 3.79, "Ga–Ga": 3.81, "Tb–Ga": 3.84, "Tb–Tb": 3.99}, "lowest_mixture_of_other_formulas": [{"formula": "Tb3GaS6", "space_group": "Cmc2_1", "share_of_atoms": 0.667, "formation_energy_eV_per_atom": -2.027, "structure_is_by_analogy": true}, {"formula": "TbSb3S6", "space_group": "P2_1/m", "share_of_atoms": 0.222, "formation_energy_eV_per_atom": -0.832, "structure_is_from": "OQMD"}, {"formula": "Tb2S3", "space_group": "Pnma", "share_of_atoms": 0.111, "formation_energy_eV_per_atom": -2.41, "structure_is_from": "the Materials Project"}], "energy_above_that_mixture_meV_per_atom": -8}, "measured": ["Measured at an unlisted temperature: a = 13.530 Å, b = 13.850 Å and c = 14.050 Å (Chen et al., Journal of the American Chemical Society, 2011; COD 4105842). The relaxed volume is 1.1% larger. In the measured cell, the relaxed fractional coordinates put every atom within 0.08 Å of its measured place.", "Measured: band gap 2.44 eV (orthorhombic).", "Measured: density 5.629 g/cm³ (orthorhombic, calculated from X-ray cell).", "Measured: volume 21.94 Å³/atom (293 K, diffraction)."], "structure": {"cell": {"a": 13.535, "b": 13.895, "c": 14.151}, "sites": [["Tb", "8b", 0.0997, 0.1719, 0], ["Tb", "8b", 0.104, 0.1096, 0.4526], ["Tb", "8b", 0.1857, 0.1661, 0.7187], ["Tb", "8b", 0.1878, 0.3904, 0.4916], ["Ga", "8b", 0.0906, 0.3949, 0.2272], ["Sb", "8b", 0.114, 0.4207, 0.7635], ["S", "4a", 0, 0, 0.0078], ["S", "4a", 0, 0, 0.6349], ["S", "8b", 0.0125, 0.1927, 0.8199], ["S", "8b", 0.0694, 0.2538, 0.5751], ["S", "8b", 0.0816, 0.0941, 0.2561], ["S", "8b", 0.0997, 0.4093, 0.9361], ["S", "8b", 0.1886, 0.3011, 0.1324], ["S", "8b", 0.1972, 0.4867, 0.3154], ["S", "8b", 0.2444, 0.2324, 0.3868], ["S", "8b", 0.2466, 0.0579, 0.0711]], "relaxed_in": "r²SCAN", "before_relaxation": {"source": "a measured one from the Crystallography Open Database", "space_group": "Aea2", "cell": {"a": 13.53, "b": 13.85, "c": 14.05}, "sites": [["Tb", "8b", 0.1008, 0.1716, 0], ["Tb", "8b", 0.1036, 0.1113, 0.4472], ["Tb", "8b", 0.1824, 0.1658, 0.7167], ["Tb", "8b", 0.1864, 0.3908, 0.4897], ["Ga", "8b", 0.0919, 0.3949, 0.2266], ["Sb", "8b", 0.1129, 0.4203, 0.7594], ["S", "4a", 0, 0, 0.0079], ["S", "4a", 0, 0, 0.6345], ["S", "8b", 0.0088, 0.1957, 0.8211], ["S", "8b", 0.0681, 0.2531, 0.5738], ["S", "8b", 0.0814, 0.0941, 0.2491], ["S", "8b", 0.0994, 0.4105, 0.9327], ["S", "8b", 0.1901, 0.3014, 0.1312], ["S", "8b", 0.1971, 0.4887, 0.3149], ["S", "8b", 0.2458, 0.2342, 0.3837], ["S", "8b", 0.2489, 0.0573, 0.0688]]}}, "notes_on_the_results": {"notes": ["Through its 7 to 8 S, each Tb shares faces with 1 to 2 Tb, edges with 4 to 6 Tb, 0 to 2 Ga and 0 to 2 Sb, and corners with 3 to 6 Tb, 1 to 2 Ga and 0 to 1 Sb. Through its 4 S, Ga shares edges with 2 Tb, and corners with 7 Tb, 1 Ga (Ga–S–Ga 111°) and 1 Sb. Through its 4 S, Sb shares edges with 4 Tb and 1 Sb, and corners with 2 Tb and 1 Ga.", "The formation energy is relative to hcp Tb (taken without spin, though weak 5d moments would lower that metal by about 20 meV per atom in r²SCAN with 4f frozen), α-Ga, rhombohedral Sb and orthorhombic S₈.", "The relaxed crystal is itself among the listed phases, one from the Materials Project, and the Materials Project or the COD lists a sample in its space group.", "No moments survive from a start with parallel spins.", "The band gap is indirect, from a point near k = (0.35, 0.03, 0) to the zone-boundary point k = (0, 0, 1). The least direct gap lies at a point near k = (0.28, 0, 0.01). Here k is in the reciprocal axes of the conventional cell.", "In VASP's r²SCAN, the gap with spin–orbit coupling is 2.55 eV, against 2.61 eV without it."]}, "run_times": {"relaxation_and_ground_state": ["The learned potential PET-OMat, first guess at the structure, which DFT may not use (60 atoms): 9 s on 4 vCPUs (AMD EPYC).", "Our DFT code, r²SCAN single point, 2 runs (60 atoms): 27 s (8 k-points, spin-polarised) and 66 s (32 k-points) on 16 vCPUs (AMD EPYC).", "Our DFT code, r²SCAN relaxation (60 atoms, 8 k-points, 7 steps): 32 s on 16 vCPUs (AMD EPYC).", "Our DFT code, r²SCAN single point with band energies, 4 runs (60 atoms, 8 k-points): from 45 s (bands at 15 k-points) to 3.2 min (bands at 34 k-points) on 16 vCPUs (AMD EPYC), summing to 7.6 min."]}}